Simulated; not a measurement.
{"material": "Si₀.₇₅Ge₀.₂₅/Si₀.₄₆₈₇₅Ge₀.₅₃₁₂₅ on Si(001)", "family": "junctions of silicon, germanium and tin", "design": {"substrate": "Si", "face": "001", "first": "Si0.75Ge0.25", "second": "Si0.46875Ge0.53125"}, "junction": "Si₀.₇₅Ge₀.₂₅/Si₀.₄₆₈₇₅Ge₀.₅₃₁₂₅ on Si(001)", "substrate": "Si", "face": "001", "method": "VASP. Each layer is strained to the substrate's lattice and relaxed in r²SCAN+rVV10. Its band edges are HSE06's, plus the shift that spin–orbit coupling gives the valence edge in r²SCAN. A superlattice of the two, relaxed in r²SCAN, lines them up. An alloy's conduction edge is the centre of its lowest unfolded valley. Its valence edge comes from the centre of its cell's three top levels, split again by the standard three-band formula, with its parents' calculated splitting under this strain and the cell's own strength of spin–orbit coupling.", "check_against_measurements": {"summary": "Against 19 measured junctions on (001), the barrier for holes missed by 0.10 eV on average, which passed narrowly. Most were measured by only one laboratory each, 17 have pure silicon as one side, and only three differ in tin, by up to 10%. The four barriers for electrons all join silicon to alloys with at most 35% germanium, so those in germanium-rich or tin alloys are unchecked, as are junctions of germanium with its tin alloys, the (110) face and the gaps.", "properties": {"barrier for holes": {"bar": "met", "least_change_taken_as_resolved": "0.2 eV"}, "barrier for electrons": {"bar": "missed, with only four measured junctions against the six needed, though those were 0.05 eV off on average", "least_change_taken_as_resolved": "0.2 eV"}}}, "limits": "The atoms are at rest and the interfaces abrupt. Each layer is taken as coherent and uniform, whether or not it could be grown so. This method's gaps are mostly too small, by up to about 0.3 eV in cubic III–V compounds, 0.5 in cubic II–VI ones and 0.9 in ZnO, so it can close a narrow gap that is really open. Against the centre of the top levels in cells of 256 atoms, in r²SCAN without spin–orbit coupling, an alloy's valence edge was mostly within 0.04 eV, but up to 0.12 too low in alloys of very unlike anions, whose highest, partly localised level lay up to 0.18 above it. The small cell also mixes the valleys, so the conduction edge can lie 0.3 eV above the cell's lowest level, and is then uncertain by about 0.1.", "definition": "A barrier is the step in energy that a carrier meets in passing from the first layer into the second, as the mean of the superlattice's two interfaces. For electrons it is the second layer's conduction edge less the first's, and for holes the first layer's valence edge less the second's.", "barriers_eV": {"HSE06": {"electrons": 0.111, "holes": -0.266}, "HSE06 with spin–orbit coupling": {"electrons": 0.111, "holes": -0.288}}, "alignment_as_calculated": "of type II, with electrons in the first layer and holes in the second, whose edges lie 0.65 eV apart, though its smaller barrier is near enough to zero for the method's error to change the type", "first_layer": {"material": "Si0.75Ge0.25", "cell": "one special quasirandom structure of 32 atoms", "unstrained_a_by_Vegards_law_A": 5.486, "mean_strain_in_plane_percent": -0.98, "strain_along_growth_axis_percent": 0.56, "mean_tensile_stress_in_plane_GPa": -1.6, "mean_bond_lengths_A": {"Ge–Ge": 2.42, "Si–Ge": 2.38, "Si–Si": 2.348}, "band_gap_eV": {"HSE06": 0.975, "HSE06 with spin–orbit coupling": 0.935}, "HSE06_valleys_above_conduction_edge_eV": {"Δ": [0.0, 0.0, 0.12], "X": [0.1, 0.12, 0.21], "L": [0.86, 0.87, 0.86, 0.87], "Γ": [2.13]}, "splitting_of_top_two_valence_bands_from_its_parents_under_this_strain_eV": 0.054, "small_cells_own_highest_level_above_the_valence_edge_eV": -0.001, "structure_before_relaxing": {"cell_A": [[7.682, 0.0, 0.0], [0.0, 7.682, 0.0], [0.0, 0.0, 11.074]], "symbols": ["Si", "Si", "Si", "Ge", "Ge", "Si", "Si", "Si", "Si", "Si", "Si", "Si", "Ge", "Si", "Ge", "Si", "Si", "Si", "Si", "Si", "Ge", "Si", "Si", "Si", "Si", "Ge", "Ge", "Si", "Si", "Ge", "Si", "Si"], "positions_A": [[0.0, 0.0, 0.692], [1.92, 0.0, 2.076], [1.92, 1.92, 3.461], [0.0, 1.92, 4.845], [0.0, 0.0, 6.229], [1.92, 0.0, 7.614], [1.92, 1.92, 8.998], [0.0, 1.92, 10.382], [0.0, 3.841, 0.692], [1.92, 3.841, 2.076], [1.92, 5.762, 3.461], [0.0, 5.762, 4.845], [0.0, 3.841, 6.229], [1.92, 3.841, 7.614], [1.92, 5.762, 8.998], [0.0, 5.762, 10.382], [3.841, 0.0, 0.692], [5.762, 0.0, 2.076], [5.762, 1.92, 3.461], [3.841, 1.92, 4.845], [3.841, 0.0, 6.229], [5.762, 0.0, 7.614], [5.762, 1.92, 8.998], [3.841, 1.92, 10.382], [3.841, 3.841, 0.692], [5.762, 3.841, 2.076], [5.762, 5.762, 3.461], [3.841, 5.762, 4.845], [3.841, 3.841, 6.229], [5.762, 3.841, 7.614], [5.762, 5.762, 8.998], [3.841, 5.762, 10.382]]}, "structure_after_relaxing": {"cell_A": [[7.682, 0.0, 0.0], [0.0, 7.682, 0.0], [0.0, 0.0, 11.033]], "symbols": ["Si", "Si", "Si", "Ge", "Ge", "Si", "Si", "Si", "Si", "Si", "Si", "Si", "Ge", "Si", "Ge", "Si", "Si", "Si", "Si", "Si", "Ge", "Si", "Si", "Si", "Si", "Ge", "Ge", "Si", "Si", "Ge", "Si", "Si"], "positions_A": [[0.004, 0.008, 0.696], [1.928, -0.003, 2.059], [1.948, 1.92, 3.406], [0.002, 1.912, 4.779], [0.003, -0.018, 6.235], [1.925, 0.024, 7.614], [1.925, 1.92, 8.973], [0.011, 1.918, 10.343], [0.024, 3.835, 0.669], [1.924, 3.845, 2.053], [1.925, 5.763, 3.429], [0.031, 5.769, 4.81], [0.024, 3.858, 6.206], [1.948, 3.817, 7.593], [1.928, 5.762, 8.978], [-0.015, 5.765, 10.369], [3.837, 0.003, 0.69], [5.754, 0.023, 2.045], [5.732, 1.9, 3.431], [3.836, 1.936, 4.802], [3.838, 0.006, 6.212], [5.757, -0.003, 7.631], [5.759, 1.901, 8.999], [3.832, 1.914, 10.348], [3.818, 3.839, 0.665], [5.759, 3.816, 2.037], [5.758, 5.783, 3.456], [3.81, 5.745, 4.829], [3.817, 3.833, 6.185], [5.732, 3.844, 7.61], [5.755, 5.782, 9.005], [3.857, 5.769, 10.373]]}}, "second_layer": {"material": "Si0.46875Ge0.53125", "cell": "one special quasirandom structure of 32 atoms", "unstrained_a_by_Vegards_law_A": 5.548, "mean_strain_in_plane_percent": -2.09, "strain_along_growth_axis_percent": 1.32, "mean_tensile_stress_in_plane_GPa": -3.4, "mean_bond_lengths_A": {"Ge–Ge": 2.419, "Si–Ge": 2.376, "Si–Si": 2.34}, "band_gap_eV": {"HSE06": 0.82, "HSE06 with spin–orbit coupling": 0.758}, "HSE06_valleys_above_conduction_edge_eV": {"Δ": [0.0, 0.0, 0.29], "X": [0.14, 0.14, 0.39], "L": [0.57, 0.58, 0.58, 0.6], "Γ": [1.77]}, "splitting_of_top_two_valence_bands_from_its_parents_under_this_strain_eV": 0.096, "small_cells_own_highest_level_above_the_valence_edge_eV": 0.003, "structure_before_relaxing": {"cell_A": [[7.682, 0.0, 0.0], [0.0, 7.682, 0.0], [0.0, 0.0, 11.319]], "symbols": ["Ge", "Ge", "Ge", "Ge", "Si", "Si", "Si", "Ge", "Ge", "Si", "Ge", "Ge", "Si", "Ge", "Ge", "Ge", "Ge", "Si", "Si", "Si", "Si", "Ge", "Si", "Si", "Ge", "Ge", "Ge", "Si", "Si", "Si", "Ge", "Si"], "positions_A": [[0.0, 0.0, 0.707], [1.92, 0.0, 2.122], [1.92, 1.92, 3.537], [0.0, 1.92, 4.952], [0.0, 0.0, 6.367], [1.92, 0.0, 7.782], [1.92, 1.92, 9.196], [0.0, 1.92, 10.611], [0.0, 3.841, 0.707], [1.92, 3.841, 2.122], [1.92, 5.762, 3.537], [0.0, 5.762, 4.952], [0.0, 3.841, 6.367], [1.92, 3.841, 7.782], [1.92, 5.762, 9.196], [0.0, 5.762, 10.611], [3.841, 0.0, 0.707], [5.762, 0.0, 2.122], [5.762, 1.92, 3.537], [3.841, 1.92, 4.952], [3.841, 0.0, 6.367], [5.762, 0.0, 7.782], [5.762, 1.92, 9.196], [3.841, 1.92, 10.611], [3.841, 3.841, 0.707], [5.762, 3.841, 2.122], [5.762, 5.762, 3.537], [3.841, 5.762, 4.952], [3.841, 3.841, 6.367], [5.762, 3.841, 7.782], [5.762, 5.762, 9.196], [3.841, 5.762, 10.611]]}, "structure_after_relaxing": {"cell_A": [[7.682, 0.0, 0.0], [0.0, 7.682, 0.0], [0.0, 0.0, 11.242]], "symbols": ["Ge", "Ge", "Ge", "Ge", "Si", "Si", "Si", "Ge", "Ge", "Si", "Ge", "Ge", "Si", "Ge", "Ge", "Ge", "Ge", "Si", "Si", "Si", "Si", "Ge", "Si", "Si", "Ge", "Ge", "Ge", "Si", "Si", "Si", "Ge", "Si"], "positions_A": [[-0.036, 0.014, 0.726], [1.936, 0.003, 2.112], [1.951, 1.95, 3.534], [-0.027, 1.919, 4.937], [0.025, 0.012, 6.356], [1.937, 0.03, 7.703], [1.95, 1.893, 9.112], [-0.0, 1.921, 10.484], [0.026, 3.828, 0.727], [1.938, 3.836, 2.113], [1.951, 5.73, 3.536], [0.0, 5.761, 4.974], [-0.031, 3.828, 6.355], [1.935, 3.811, 7.702], [1.951, 5.792, 9.112], [-0.004, 5.762, 10.536], [3.876, 0.012, 0.667], [5.743, 0.03, 2.135], [5.731, 1.892, 3.535], [3.865, 1.919, 4.938], [3.818, 0.01, 6.303], [5.748, 0.026, 7.708], [5.732, 1.948, 9.112], [3.841, 1.921, 10.487], [3.815, 3.83, 0.667], [5.744, 3.812, 2.135], [5.732, 5.793, 3.536], [3.842, 5.761, 4.97], [3.872, 3.83, 6.303], [5.746, 3.815, 7.708], [5.731, 5.731, 9.112], [3.845, 5.762, 10.534]]}}, "superlattice_before_relaxing": {"cell_A": [[7.682, 0.0, 0.0], [0.0, 7.682, 0.0], [0.0, 0.0, 33.412]], "symbols": ["Si", "Si", "Si", "Ge", "Ge", "Si", "Si", "Si", "Si", "Si", "Si", "Si", "Ge", "Si", "Ge", "Si", "Si", "Si", "Si", "Si", "Ge", "Si", "Si", "Si", "Si", "Ge", "Ge", "Si", "Si", "Ge", "Si", "Si", "Si", "Si", "Si", "Ge", "Si", "Si", "Si", "Si", "Si", "Si", "Si", "Si", "Si", "Ge", "Ge", "Si", "Ge", "Ge", "Ge", "Ge", "Si", "Si", "Si", "Ge", "Ge", "Si", "Ge", "Ge", "Si", "Ge", "Ge", "Ge", "Ge", "Si", "Si", "Si", "Si", "Ge", "Si", "Si", "Ge", "Ge", "Ge", "Si", "Si", "Si", "Ge", "Si", "Ge", "Ge", "Ge", "Ge", "Ge", "Si", "Ge", "Ge", "Ge", "Si", "Si", "Si", "Ge", "Ge", "Ge", "Si"], "positions_A": [[0.004, 0.008, 0.696], [1.928, 7.679, 2.059], [1.948, 1.92, 3.406], [0.002, 1.912, 4.779], [0.003, 7.664, 6.235], [1.925, 0.024, 7.614], [1.925, 1.92, 8.973], [0.011, 1.918, 10.343], [0.024, 3.835, 0.669], [1.924, 3.845, 2.053], [1.925, 5.763, 3.429], [0.031, 5.769, 4.81], [0.024, 3.858, 6.206], [1.948, 3.817, 7.593], [1.928, 5.762, 8.978], [7.667, 5.765, 10.369], [3.837, 0.003, 0.69], [5.754, 0.023, 2.045], [5.732, 1.9, 3.431], [3.836, 1.936, 4.802], [3.838, 0.006, 6.212], [5.757, 7.679, 7.631], [5.759, 1.901, 8.999], [3.832, 1.914, 10.348], [3.818, 3.839, 0.665], [5.759, 3.816, 2.037], [5.758, 5.783, 3.456], [3.81, 5.745, 4.829], [3.817, 3.833, 6.185], [5.732, 3.844, 7.61], [5.755, 5.782, 9.005], [3.857, 5.769, 10.373], [0.004, 0.008, 11.729], [1.928, 7.679, 13.092], [1.948, 1.92, 14.44], [0.002, 1.912, 15.812], [0.024, 3.835, 11.703], [1.924, 3.845, 13.086], [1.925, 5.763, 14.462], [0.031, 5.769, 15.843], [3.837, 0.003, 11.723], [5.754, 0.023, 13.078], [5.732, 1.9, 14.464], [3.836, 1.936, 15.835], [3.818, 3.839, 11.698], [5.759, 3.816, 13.07], [5.758, 5.783, 14.489], [3.81, 5.745, 15.862], [7.646, 0.014, 17.276], [1.936, 0.003, 18.662], [1.951, 1.95, 20.084], [7.655, 1.919, 21.487], [0.025, 0.012, 22.905], [1.937, 0.03, 24.253], [1.95, 1.893, 25.662], [7.682, 1.921, 27.033], [0.026, 3.828, 17.276], [1.938, 3.836, 18.662], [1.951, 5.73, 20.085], [0.0, 5.761, 21.524], [7.651, 3.828, 22.905], [1.935, 3.811, 24.252], [1.951, 5.792, 25.662], [7.678, 5.762, 27.086], [3.876, 0.012, 17.217], [5.743, 0.03, 18.684], [5.731, 1.892, 20.085], [3.865, 1.919, 21.488], [3.818, 0.01, 22.853], [5.748, 0.026, 24.258], [5.732, 1.948, 25.662], [3.841, 1.921, 27.036], [3.815, 3.83, 17.217], [5.744, 3.812, 18.685], [5.732, 5.793, 20.085], [3.842, 5.761, 21.52], [3.872, 3.83, 22.852], [5.746, 3.815, 24.258], [5.731, 5.731, 25.662], [3.845, 5.762, 27.084], [7.646, 0.014, 28.518], [1.936, 0.003, 29.904], [1.951, 1.95, 31.326], [7.655, 1.919, 32.729], [0.026, 3.828, 28.518], [1.938, 3.836, 29.904], [1.951, 5.73, 31.327], [0.0, 5.761, 32.766], [3.876, 0.012, 28.459], [5.743, 0.03, 29.926], [5.731, 1.892, 31.327], [3.865, 1.919, 32.73], [3.815, 3.83, 28.459], [5.744, 3.812, 29.927], [5.732, 5.793, 31.327], [3.842, 5.761, 32.762]]}, "superlattice_after_relaxing": {"cell_A": [[7.682, 0.0, 0.0], [0.0, 7.682, 0.0], [0.0, 0.0, 33.412]], "symbols": ["Si", "Si", "Si", "Ge", "Ge", "Si", "Si", "Si", "Si", "Si", "Si", "Si", "Ge", "Si", "Ge", "Si", "Si", "Si", "Si", "Si", "Ge", "Si", "Si", "Si", "Si", "Ge", "Ge", "Si", "Si", "Ge", "Si", "Si", "Si", "Si", "Si", "Ge", "Si", "Si", "Si", "Si", "Si", "Si", "Si", "Si", "Si", "Ge", "Ge", "Si", "Ge", "Ge", "Ge", "Ge", "Si", "Si", "Si", "Ge", "Ge", "Si", "Ge", "Ge", "Si", "Ge", "Ge", "Ge", "Ge", "Si", "Si", "Si", "Si", "Ge", "Si", "Si", "Ge", "Ge", "Ge", "Si", "Si", "Si", "Ge", "Si", "Ge", "Ge", "Ge", "Ge", "Ge", "Si", "Ge", "Ge", "Ge", "Si", "Si", "Si", "Ge", "Ge", "Ge", "Si"], "positions_A": [[0.005, 0.008, 0.738], [1.938, 7.683, 2.073], [1.953, 1.92, 3.419], [0.001, 1.912, 4.783], [0.004, 7.664, 6.242], [1.925, 0.025, 7.621], [1.925, 1.92, 8.977], [0.012, 1.918, 10.343], [0.02, 3.833, 0.709], [1.934, 3.84, 2.064], [1.929, 5.762, 3.435], [0.033, 5.77, 4.815], [0.025, 3.859, 6.211], [1.948, 3.816, 7.599], [1.928, 5.762, 8.982], [7.667, 5.765, 10.37], [3.836, 0.0, 0.684], [5.743, 0.016, 2.058], [5.726, 1.897, 3.439], [3.837, 1.936, 4.815], [3.837, 0.006, 6.222], [5.757, 7.679, 7.639], [5.758, 1.901, 9.005], [3.83, 1.914, 10.351], [3.822, 3.841, 0.664], [5.75, 3.822, 2.057], [5.753, 5.784, 3.474], [3.807, 5.745, 4.842], [3.816, 3.833, 6.194], [5.731, 3.845, 7.617], [5.754, 5.782, 9.012], [3.857, 5.77, 10.378], [0.004, 0.008, 11.723], [1.922, 7.677, 13.088], [1.942, 1.917, 14.432], [0.005, 1.917, 15.82], [0.027, 3.835, 11.7], [1.922, 3.848, 13.088], [1.916, 5.767, 14.465], [0.023, 5.766, 15.852], [3.837, 0.005, 11.726], [5.759, 0.024, 13.073], [5.739, 1.902, 14.457], [3.834, 1.917, 15.811], [3.815, 3.839, 11.699], [5.761, 3.816, 13.062], [5.767, 5.782, 14.475], [3.819, 5.765, 15.836], [7.66, -0.018, 17.272], [1.932, -0.002, 18.679], [1.948, 1.952, 20.086], [7.654, 1.92, 21.487], [0.024, 0.013, 22.903], [1.937, 0.031, 24.248], [1.95, 1.893, 25.655], [7.681, 1.922, 27.025], [0.024, 3.86, 17.264], [1.932, 3.84, 18.664], [1.951, 5.727, 20.095], [-0.0, 5.76, 21.528], [7.65, 3.826, 22.904], [1.936, 3.81, 24.247], [1.951, 5.793, 25.656], [7.676, 5.761, 27.079], [3.86, 0.006, 17.228], [5.746, 0.019, 18.676], [5.735, 1.891, 20.074], [3.868, 1.919, 21.482], [3.819, 0.012, 22.849], [5.748, 0.026, 24.254], [5.732, 1.948, 25.654], [3.842, 1.922, 27.027], [3.816, 3.836, 17.222], [5.75, 3.822, 18.685], [5.732, 5.794, 20.092], [3.843, 5.76, 21.523], [3.874, 3.827, 22.849], [5.746, 3.813, 24.253], [5.731, 5.729, 25.654], [3.846, 5.761, 27.076], [7.641, 0.016, 28.508], [1.936, 0.004, 29.881], [1.954, 1.938, 31.312], [7.665, 1.913, 32.723], [0.027, 3.826, 28.511], [1.938, 3.834, 29.9], [1.952, 5.742, 31.307], [0.003, 5.768, 32.747], [3.879, 0.013, 28.448], [5.741, 0.033, 29.924], [5.728, 1.898, 31.33], [3.856, 1.916, 32.731], [3.814, 3.83, 28.452], [5.744, 3.809, 29.918], [5.73, 5.788, 31.316], [3.838, 5.765, 32.742]]}, "run_times": ["r²SCAN+rVV10 relaxation of a strained layer in VASP, 2 runs (32 atoms): 1,002 to 1,401 s each on 16 vCPUs (AMD EPYC, Intel Xeon).", "r²SCAN and HSE06 levels of a strained layer in VASP, 2 runs (32 atoms): 1,385 to 1,440 s each on 16 vCPUs (AMD EPYC).", "r²SCAN levels of a strained layer, without and with spin–orbit coupling, in VASP, 2 runs (32 atoms): 451 to 614 s each on 16 vCPUs (AMD EPYC, Intel Xeon).", "r²SCAN relaxation of the superlattice in VASP (96 atoms): 2,771 s on 60 vCPUs (AMD EPYC)."]}